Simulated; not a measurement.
{"formula": "C13H14O6", "space_group": "P-1", "property": "Bader charges", "method": {"name": "r²SCAN+rVV10, with Bader's analysis of the density", "program": "our DFT code", "known_error": "In our tests on over 100 crystals, our DFT code's and VASP's mean charges of an element differed by 0.01 e in the median, and by about 0.3 e at most, in perchlorates, where our DFT code's match a calculation with all the electrons."}, "notes": ["Sites are numbered by element in the order of the structure's list, and are given only where an element's atoms differ by 0.05 e or more.", "A Bader charge is not an oxidation state: in a salt it's usually smaller, and in an alloy it also counts how the atoms share the space.", "Our own script averages the atoms' charges, and gives any maximum of the density on a bond between two like atoms of a non-metal or metalloid to those atoms.", "The remaining notes are on the crystal's structure and ground state.", "In a crystal of molecules, the gap in r²SCAN+rVV10 was typically 35 to 45% narrower than by G₀W₀ in our tests."], "structure": {"cell": {"a": 4.568, "b": 9.524, "c": 13.992, "alpha": 87.2, "beta": 86.18, "gamma": 79.38}, "sites": [["C", "2i", 0.0416, 0.0199, 0.1655], ["C", "2i", 0.0508, 0.3348, 0.9264], ["C", "2i", 0.0665, 0.6776, 0.4755], ["C", "2i", 0.0781, 0.902, 0.1077], ["C", "2i", 0.0821, 0.207, 0.8679], ["C", "2i", 0.1591, 0.8211, 0.4619], ["C", "2i", 0.1544, 0.9708, 0.7535], ["C", "2i", 0.2209, 0.1325, 0.1381], ["C", "2i", 0.2773, 0.1979, 0.7868], ["C", "2i", 0.2929, 0.4451, 0.2647], ["C", "2i", 0.3153, 0.0796, 0.7298], ["C", "2i", 0.3582, 0.3461, 0.1823], ["C", "2i", 0.4682, 0.9364, 0.3548], ["H", "2i", 0.0296, 0.0933, 0.5509], ["H", "2i", 0.0422, 0.348, 0.5869], ["H", "2i", 0.0913, 0.3197, 0.4623], ["H", "2i", 0.0544, 0.4881, 0.2734], ["H", "2i", 0.1665, 0.5672, 0.9672], ["H", "2i", 0.1825, 0.8797, 0.7083], ["H", "2i", 0.2329, 0.8958, 0.0453], ["H", "2i", 0.2579, 0.5929, 0.4881], ["H", "2i", 0.2699, 0.8487, 0.5233], ["H", "2i", 0.3011, 0.3999, 0.1137], ["H", "2i", 0.3658, 0.3892, 0.3313], ["H", "2i", 0.4117, 0.5339, 0.2509], ["H", "2i", 0.4024, 0.2825, 0.7694], ["H", "2i", 0.4077, 0.7051, 0.8246], ["O", "2i", 0.1526, 0.6587, 0.0026], ["O", "2i", 0.1784, 0.2363, 0.2014], ["O", "2i", 0.2029, 0.4282, 0.9072], ["O", "2i", 0.3699, 0.815, 0.3791], ["O", "2i", 0.3885, 0.1302, 0.0672], ["O", "2i", 0.389, 0.0471, 0.3964]], "relaxed_in": "r²SCAN+rVV10", "starting_structure": "a measured one from the Crystallography Open Database"}, "values": {"mean_charges_e": {"C": 0.45, "H": 0.1, "O": -1.2}, "charges_of_unlike_sites_e": {"C1": 0.0, "C2": 1.67, "C3": 0.0, "C4": -0.01, "C5": 0.02, "C6": 0.42, "C7": -0.02, "C8": 1.65, "C9": -0.02, "C10": 0.0, "C11": -0.01, "C12": 0.45, "C13": 1.65, "H1": 0.06, "H2": 0.02, "H3": 0.04, "H4": 0.02, "H5": 0.66, "H6": 0.11, "H7": 0.17, "H8": 0.01, "H9": 0.07, "H10": 0.05, "H11": 0.02, "H12": 0.03, "H13": 0.1, "H14": 0.06, "O1": -1.22, "O2": -1.15, "O3": -1.25, "O4": -1.15, "O5": -1.22, "O6": -1.22}, "mean_basin_volumes_Å3": {"C": 8.5, "H": 6.2, "O": 15.7}}, "ground_state": {"method": "r²SCAN+rVV10", "program": "our DFT code", "energy_above_hull_meV_per_atom": 177, "magnetic_order": "none"}, "notes_on_the_results": {"notes": ["The basins leave out 2% of the cell, where the density is under 0.001 electrons per bohr³.", "The remaining notes are on the crystal's structure and ground state.", "Its volume ends 6% smaller than in the measured structure from which it began. The calculation leaves out thermal and zero-point expansion."]}, "run_times": {"this_property": ["Our DFT code, r²SCAN+rVV10 single point with Bader charges (66 atoms, 64 k-points): 26 s on 16 vCPUs (AMD EPYC)."]}}